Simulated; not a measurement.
{"formula": "ZnSiP2", "space_group": "I-42d", "property": "surface energy and band edges", "of": {"face": "(0 0 1)", "terminations": ["ZnSi, with 2 P at 1.31 Å beneath it as cut", "2 P, with ZnSi at 1.31 Å beneath it as cut"]}, "method": {"name": "r²SCAN on a slab", "program": "dft"}, "notes": ["The cut breaks 6.9 Si–P (2.26 Å) and 6.9 Zn–P (2.36 Å) bonds per nm², for the two new faces together.", "The slab's two sides differ, so its energy and stress are their means, and any pair of numbers is in the order of the terminations.", "The slab is bare and stoichiometric. A learned potential (PET-OMat) chose its cut.", "The remaining notes are on the crystal's structure and ground state.", "The gap in r²SCAN is typically 20 to 30% too narrow, by our tests."], "caution": "Some of these results are doubtful; see the notes after them.", "structure": {"cell": {"a": 5.377, "c": 10.466}, "sites": [["Zn", "4a", 0, 0, 0], ["Si", "4b", 0, 0, 0.5], ["P", "8d", 0.2668, 0.25, 0.125]], "relaxed_in": "r²SCAN", "starting_structure": "a calculated one from the Open Quantum Materials Database", "slab": {"atoms": 64, "thickness_A": 20.9, "surface_cell": {"a": 7.6, "b": 7.6, "gamma": 90.0}}}, "values": {"mean_surface_energy_J_per_m2": null, "ionisation_energy_eV": null, "electron_affinity_eV": null}, "ground_state": {"method": "r²SCAN", "program": "dft", "energy_above_hull_meV_per_atom": 0, "magnetic_order": "none"}, "notes_on_the_results": {"notes": ["As cut, the slab has an electric field inside, from a polar cut or from charge that passes between its sides, and it wasn't relaxed. Another termination of this face needn't have one. Such a field tilts a slab's levels, and makes its energy depend on its thickness. So its figures are unreliable, and none is given as a value."], "on_the_method": {"known_error": "None applies, since it gives no value."}}, "run_times": {"this_property": ["The learned potential PET-OMat, first guess at the structure, which DFT may not use (8 atoms): 9 s on 4 vCPUs (Intel Xeon).", "The learned potential PET-OMat, screening and relaxations of candidate slabs, 3 runs (at most 128 atoms): from 67 s (1 face) to 5.2 min (13 faces) on 16 vCPUs (AMD EPYC), summing to 7.5 min.", "r²SCAN relaxation in a fixed cell, 6 runs (cell with vacuum): from 21 s (24 atoms, 9 k-points, 3 steps) to 26 min (64 atoms, 15 k-points, 12 steps) on 16 vCPUs, summing to 33 min.", "r²SCAN single point, 6 runs: from 6 s (16 atoms, 45 k-points) to 37 s (24 atoms, 16 k-points, cell with vacuum) on 4 vCPUs (AMD EPYC), summing to 89 s.", "r²SCAN single point, 14 runs: from 8 s (16 atoms, 126 k-points) to 24 min (80 atoms, 54 k-points, cell with vacuum) on 16 vCPUs, summing to 40 min.", "r²SCAN single point with band energies, 3 runs (cell with vacuum): from 2.1 min (64 atoms, 18 k-points, bands at 18 k-points) to 7.2 min (80 atoms, 8 k-points, bands at 18 k-points) on 16 vCPUs, summing to 11 min.", "r²SCAN single point with band energies (8 atoms, 75 k-points, bands at 1 k-point): 2 s on 4 vCPUs (AMD EPYC).", "HSE06 single point with band energies (8 atoms, 75 k-points, bands at 2 k-points): 15 s on 16 vCPUs (AMD EPYC).", "HSE06 single point, 3 runs (cell with vacuum): from 52 s (24 atoms, 4 k-points) to 23 min (48 atoms, 6 k-points) on 16 vCPUs, summing to 40 min.", "Together these used 35 vCPU-hours.", "These runs were for 5 cuts of its faces together."]}}